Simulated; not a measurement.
{"step": "Rh(C2H4)* → Rh* + C2H4*", "face": "RhAl(110)", "about": "Part of a network of reactions for the thermal atomic layer deposition of RhAl on itself. The slab was cut from the crystal at rev-vdW-DF2's lattice (a = 2.990 Å), and is 6.4 Å thick, with its lowest 50% of atoms held and Al and Rh outermost. In rev-vdW-DF2 it had the lowest surface energy of 8 endings of 5 low-index faces that aren't polar, each in its smallest cell, at chemical potentials midway between those of the film's equilibria with its two neighbouring solids. In rev-vdW-DF2's tests of this slab with Cl, CO and an adatom, a finer k-mesh than the energies' moved an energy of adsorption by up to 0.04 eV (2.3%), a wider cell (where the site was the same) by 0.009 eV (0.5%), and more held layers by 0.06 eV (3.7%), where the percentages are of those energies' mean size.", "method": "Plane-wave PAW DFT in our DFT code. rev-vdW-DF2 made the structures and vibrations, from starts that learned potentials proposed, and r²SCAN+rVV10, optB88-vdW and RPBE are single points on those structures. optB88-vdW is close kin to rev-vdW-DF2, so their agreement shows little, and RPBE has no dispersion, so it binds large fragments too weakly. A star marks what is adsorbed. Each fragment is alone in its cell on a clean face, where a film that grows is crowded and rough. Energies are electronic, with no zero-point energy unless they say so. The slab is Al32Rh32, with its lowest 32 atoms held, in a cell of 1.01 nm² by 25 Å, with a dipole correction. Its k-mesh is 2×2 shifted for structures and 3×3 for energies, which are extrapolated from a Gaussian smearing of 0.2 eV. Each energy had a search for lower electronic states. rev-vdW-DF2's also tested for a magnet, and the other methods have spin only where it found one. Wavenumbers are with the slab held still, so by the reduced mass the stretch of a bond to one of its atoms is too low, by up to about half where that atom is much the lighter. Reactants and products are each at their lowest found, and apart, from runs that aren't among those timed here. Atoms count as bonded within 1.22 times the sum of their covalent radii plus 0.1 Å, and hollows of different stacking aren't told apart.", "search": "The learned potential PET-MAD began 32 scans, and refined the lowest, which it also tried at 24 other places. Another learned potential climbed from 32 copies of the lowest tops. DFT tried 1 of the lowest paths, and a lower one may exist. Moves between sites and conformers are taken to be faster than the step. One calculator jumped between all these structures, which is the likely cause of any warning on its trajectory's energy.", "known_errors": ["Against 15 barriers of small molecules on Ru, Rh, Ir and NiAl, derived from measurements (three are those of functionals that match molecular beams, one of them RPBE), the mean absolute error was 0.41 eV (46% of the mean size) in rev-vdW-DF2, 0.50 (55%) in r²SCAN+rVV10, 0.35 (39%) in optB88-vdW and 0.16 (18%) in RPBE. On average rev-vdW-DF2 put the 7 from the gas 0.56 eV (77%) too low, the 5 splittings on the surface 0.29 eV (31%) too low and the 3 recombinations 0.28 eV (22%) too high. In rev-vdW-DF2, 29 differences between them of over 0.2 eV (0.87 on average) were 58% off, and 86% had the right sign. So rev-vdW-DF2 missed our pass mark (0.2 eV and 25%, with differences under 50% off and 85% right in sign). RPBE met it. Trends between faces are barely tested. No measured case had a halogen, a precursor or a large ligand, or was on Mo or a silicide.", "In all 26 whole reactions that were checked against tabulated enthalpies (of metal halides, carbonyls and RuO₄), all four methods put the way from the gaseous precursor to the film too far uphill, by a mean 1.6 to 1.9 eV a molecule (47% to 57% of the mean size). Their spread doesn't show this error, and how it's shared among the steps is unknown.", "A random 162 steps were searched again on PET-MAD alone, about three times as hard and from another seed. In rev-vdW-DF2 its top was over 0.1 eV lower (about 14% of a typical barrier) in 24, and that much higher in 11. Only 10 of the lower ones were converged saddles that lead to the products, and those were at most 0.5 eV lower.", "As a test of the program alone, VASP made r²SCAN+rVV10 single points on the same structures for 1099 steps of smaller fragments without spin. Its barriers differed from our DFT code's by a mean 0.004 eV (0.6% of their mean size), and by at most 0.03."], "outcome": "The top is a saddle that was converged on DFT's forces, with a negative curvature along its mode. DFT relaxations from its two sides gave the structures before and after it. Those could stop at 0.05 eV/Å, so either may be a shelf and no true minimum.", "top_above_the_reactants_eV": {"rev-vdW-DF2": 0.63, "r²SCAN+rVV10": 0.64, "optB88-vdW": 0.69, "RPBE": 0.86, "range": "0.23 eV, 33% of their mean size (0.06 eV without RPBE)"}, "reaction_energy_eV": {"rev-vdW-DF2": 0.29, "r²SCAN+rVV10": 0.3, "optB88-vdW": 0.32, "RPBE": 0.41, "range": "0.12 eV, 36% of their mean size (0.03 eV without RPBE)", "signs": "agree"}, "rates": {"about": "By transition-state theory, at kT/h over the highest in free energy of the top and the two sides, with no tunnelling, diffusion or count of equivalent paths. Where two fragments meet, a constant is per site, and is to be multiplied by both coverages. The adsorbate's atoms vibrate harmonically on a rigid slab, with imaginary modes and those under 50 cm⁻¹ raised to that, which understates the entropy of what is loosely bound.", "°C": [200, 300, 400], "forward": {"rev-vdW-DF2_zero_point_change_to_the_top_eV": -0.05, "rev-vdW-DF2_prefactor_over_the_top_at_300_°C_per_s": "8.0e+11", "log10_rate_constant_per_s": {"rev-vdW-DF2": [5.7, 6.8, 7.6], "r²SCAN+rVV10": [5.6, 6.7, 7.5], "optB88-vdW": [5.1, 6.3, 7.1], "RPBE": [3.2, 4.8, 5.8], "range": [2.5, 2.0, 1.8], "range_without_RPBE": [0.6, 0.5, 0.5]}}, "backward": {"rev-vdW-DF2_zero_point_change_to_the_top_eV": -0.06, "rev-vdW-DF2_prefactor_over_the_top_at_300_°C_per_s": "1.3e+12", "log10_rate_constant_per_s": {"rev-vdW-DF2": [9.2, 9.7, 10.1], "r²SCAN+rVV10": [9.1, 9.7, 10.1], "optB88-vdW": [8.9, 9.5, 9.9], "RPBE": [7.9, 8.6, 9.2], "range": [1.3, 1.1, 0.9], "range_without_RPBE": [0.3, 0.2, 0.2]}}}, "in_rev-vdW-DF2": {"apart": {"Rh(C2H4)*": "Rh to 2 Al and 2 Rh", "Rh*": "Rh to 2 Al and 2 Rh", "C2H4*": "C to 1 Rh (×2)"}, "along_the_path": {"before": {"eV_against_the_top_on_the_structures_mesh": -0.13, "parting_Rh1–C5_Å": 2.05, "bonded": "Rh to 2 Al and 2 Rh; C to 1 Rh"}, "top": {"eV_against_the_top_on_the_structures_mesh": 0.0, "parting_Rh1–C5_Å": 2.23, "bonded": "Rh to 2 Al and 2 Rh; C to 1 Rh"}, "after": {"eV_against_the_top_on_the_structures_mesh": -0.27, "parting_Rh1–C5_Å": 3.73, "bonded": "Rh to 2 Al and 2 Rh; C to 1 Rh (×2)"}}, "at_the_top": {"bonds_to_the_slab_Å": {"Rh1–Al(s)": [2.29, 2.42], "Rh1–Rh(s)": [2.75, 2.89], "C2–Rh(s)": [2.23]}, "own_bonds_Å": {"C2–H3": 1.09, "C2–H4": 1.09, "Rh1–C5": 2.23, "C2–C5": 1.42, "Rh1–H6": 1.94, "C5–H6": 1.14, "C5–H7": 1.1}, "bader_charge_e": -0.99, "bader_charges_e": {"Rh1": -0.85, "C2": -0.1, "H3": 0.04, "H4": 0.02, "C5": -0.18, "H6": 0.02, "H7": 0.05}, "work_function_eV": {"clean": 5.05, "with_it": 4.48}, "d_band_centre_of_the_bonded_atoms_when_clean_eV": -1.61, "largest_move_of_a_slab_atom_Å": 0.23, "wavenumbers_cm-1": "88i 85 107 122 161 188 241 358 555 778 864 915 963 1173 1244 1334 1441 2508 2983 3004 3085", "structure_Å": "Rh1 0.00 0.00 1.64; C2 0.40 -3.49 2.21; H3 -0.30 -4.25 2.55; H4 1.45 -3.72 2.43; C5 -0.02 -2.14 2.29; H6 0.79 -1.44 2.67; H7 -1.05 -1.97 2.64; Al(s) 0.95 1.54 0.02; Al(s) -0.96 -0.99 -0.18; Rh(s) -1.69 1.51 -0.15; Rh(s) 1.82 -0.97 -0.18; Rh(s) 0.06 -3.35 0.01"}}, "run_times": ["a search for a fragment's poses with the learned potential PET-MAD (71 atoms): 347 s on 16 vCPUs (AMD EPYC).", "a search for a step's saddles with the learned potential PET-MAD (71 atoms): 1,015 s on 16 vCPUs (Intel Xeon).", "rev-vdW-DF2 search for a saddle and its ends in our DFT code, with the learned potential PET-MAD choosing the steps (71 atoms): 404 s on 16 vCPUs (Intel Xeon).", "rev-vdW-DF2 relaxation of a slab in our DFT code (64 atoms): 21 s on 16 vCPUs (AMD EPYC).", "rev-vdW-DF2 single point on a slab in our DFT code, with a search for lower electronic states, 3 runs (64 to 71 atoms): 12 to 283 s each on 16 vCPUs (AMD EPYC).", "r²SCAN+rVV10 single point on a slab in our DFT code, with a search for lower electronic states, 2 runs (64 to 71 atoms): 72 to 200 s each on 16 vCPUs (AMD EPYC, Intel Xeon).", "optB88-vdW single point on a slab in our DFT code, with a search for lower electronic states, 2 runs (64 to 71 atoms): 21 to 84 s each on 16 vCPUs (AMD EPYC, Intel Xeon).", "RPBE single point on a slab in our DFT code, with a search for lower electronic states, 2 runs (64 to 71 atoms): 18 to 81 s each on 16 vCPUs (AMD EPYC, Intel Xeon).", "searches for saddles and their ends with a learned potential, and not DFT (71 atoms): 33 s on one shared H100.", "rev-vdW-DF2 force constants of an adsorbate by finite differences in our DFT code, 2 runs (71 atoms): 207 to 268 s each on 16 vCPUs (AMD EPYC)."]}